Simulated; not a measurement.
{"formula": "La3Al2MoO9", "space_group": "P-3m1", "property": "refractive index and optical absorption", "method": {"name": "r²SCAN+U by independent particles, moved to HSE06's gap, without excitons, local fields, phonons or spin–orbit coupling", "program": "dft", "known_error": "We have no test on magnets, and in our tests on 54 other crystals with direct gaps over 1.2 eV, it missed the refractive index measured below the gap by 3% on average."}, "notes": ["In a magnet one shift for all transitions is crude, and those within an ion's own shell, which colour many such crystals, are missing. r²SCAN+U misplaces the f levels of La, so the transitions from or to them are unreliable.", "The onsets share the error of HSE06's gap. In our one test on a magnet of a 4d or 5d metal HSE06's gap was about 2 eV wider than the measured one, and in 44 magnetic insulators of 3d metals it missed by 0.7 eV on average.", "The remaining notes are on the crystal's structure and ground state.", "The gap in r²SCAN+U may be too narrow, but a U on Mo or W can also open a gap in a crystal that is really a metal.", "r²SCAN+U can choose the wrong magnetic order, or give one to a crystal that really has none."], "caution": "Some of these results are doubtful; see the notes after them.", "structure": {"cell": {"a": 5.455, "c": 6.795}, "sites": [["La", "1a", 0, 0, 0], ["La", "2d", "1/3", "2/3", 0.3219], ["Al", "2d", "1/3", "2/3", 0.8408], ["Mo", "1b", 0, 0, 0.5], ["O", "3e", 0.5, 0, 0], ["O", "6i", 0.1729, 0.8271, 0.683]], "relaxed_in": "r²SCAN+U (U = 2.7 eV on Mo)", "starting_structure": "a calculated one from the Alexandria database"}, "values": {"refractive_index_at_long_wavelengths": 2.25, "electronic_permittivity": 5.05, "refractive_index_at_589_nm": 2.39, "birefringence_at_long_wavelengths": 0.005, "birefringence_at_589_nm": 0.005, "abbe_number": null, "onset_of_direct_absorption_at_1_per_μm_eV": 2.35, "onset_above_band_gap_eV": 0.64, "onset_of_direct_absorption_at_10_per_μm_eV": 2.84, "direct_absorption_at_589_nm_per_μm": 0.029, "efficiency_of_an_ideal_solar_cell_0.5_μm_thick_by_direct_absorption_percent": 11.4}, "ground_state": {"method": "r²SCAN+U", "program": "dft", "energy_above_hull_meV_per_atom": 73, "magnetic_order": "antiferromagnetic"}, "notes_on_the_results": {"notes": ["Every transition is moved down by 0.01 eV, which makes the least direct gap 2.08 eV, as in HSE06. The band gap in HSE06 is 1.70 eV, and without phonons nothing is absorbed between the two.", "The transition across r²SCAN+U's least direct gap is forbidden or nearly so: its Kane energy 2|p|²/m is under 0.01 eV. No transition at that point up to 3.0 eV higher has a mean Kane energy of 1 eV.", "Some polarisation reaches 1 per μm at 2.30 eV, and at 2.43 eV all of them do, a spread of 0.13 eV. By axis, it is first reached at 2.37 eV across c and 2.31 eV along c.", "Up to 9 eV, the mean ε₂, smoothed by 0.1 eV, has peaks of 1.9 at 2.9 eV, 4.9 at 5.7 eV and 6.8 at 8.1 eV.", "Light of 589 nm lies above the direct gap, so the index there is the real part of a complex one, which we haven't tested and which can change fast with the wavelength. The mean index rises by 0.2079 from 656 to 486 nm, for an Abbe number of 6.7, which doesn't count, since the crystal absorbs at or near those wavelengths.", "Sunlight (AM1.5G) offers 22.4 mA/cm² above the band gap of 1.70 eV, of which a film 500 nm thick on a mirror, with no reflection at its front, absorbs 9.0 by direct transitions. With only the radiative loss of a perfect absorber with that gap, a film's efficiency would be 11.4%. With so indirect a gap a real film also absorbs with a phonon's help, as silicon does, and could be far more efficient.", "The order of its spins splits polarisations that the given structure makes alike, so the spread of the onsets is unsure, and the birefringence may owe something to that order.", "HSE06 can hold up moments and open a false gap in a compound of a 4d or 5d metal that is really a metal, as many ruthenates and molybdates are.", "The remaining notes are on the crystal's structure and ground state.", "A non-collinear magnetic order, of which none was calculated, is likely to be lower."]}, "run_times": {"this_property": ["HSE06 single point with band energies (30 atoms, 30 k-points, bands at 4 k-points, spin-polarised): 74 s on 16 vCPUs (AMD EPYC).", "PBEsol+U single point (30 atoms, 12 k-points, spin-polarised): 13 s on 4 vCPUs (AMD EPYC).", "HSE06 single point (30 atoms, 30 k-points, spin-polarised): 50 s on 16 vCPUs (AMD EPYC).", "r²SCAN+U single point with independent-particle optics (30 atoms, 144 k-points, 269 bands, k·p interpolation between the k-points, spin-polarised): 2.7 min on 16 vCPUs (AMD EPYC).", "r²SCAN+U single point with independent-particle optics (30 atoms, 144 k-points, 1 k-point for the optics, 123 empty bands, spin-polarised): 45 s on 16 vCPUs (AMD EPYC).", "Together these used 89 vCPU-minutes."]}}